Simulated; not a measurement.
{"material": "amorphous Si₅₆Mg₃₆Al₈ oxide", "nominal_atomic_percent": {"Al": 3.08, "Mg": 13.85, "O": 61.54, "Si": 21.54}, "how_its_cells_were_made": "The learned potential PET-MAD-S 1.6 cooled 6 melts of about 100 atoms (starting temperature 3600 to 4100 K) at 79 to 90 K/ps, with its pressure corrected to DFT's, to 45% of their starting temperature, and then to 300 K in a few ps. VASP, in r²SCAN+rVV10 without spin, then relaxed each glass's atoms and volume at 0 K. Springs kept the hot anions from pairing. So fast a quench leaves more disorder than a real glass has, and the composition may really crystallise or unmix.", "cell": "Number 4 of 6. One cell's values scatter about the glass's.", "atoms_in_the_cell": {"Al": 2, "Mg": 14, "O": 61, "Si": 22}, "structure": {"method": "A learned potential's quench, last relaxed in r²SCAN+rVV10 by our DFT code.", "cubic_cell_side_angstrom": 10.758, "positions_angstrom": {"Al": [[9.07, 3.01, 0.61], [7.76, 4.52, 9.35]], "Mg": [[8.89, 7.94, 2.94], [9.81, 0.52, 3.93], [5.24, 4.66, 5.08], [2.33, 10.26, 1.48], [6.16, 7.34, 5.89], [10.64, 0.33, 10.7], [1.59, 8.96, 4.33], [3.42, 0.72, 9.77], [1.82, 3.66, 10.59], [9.45, 4.18, 3.69], [4.79, 5.91, 10.76], [5.0, 8.25, 8.81], [9.95, 4.46, 6.56], [4.72, 2.32, 7.11]], "O": [[2.19, 6.61, 4.03], [7.6, 0.66, 9.26], [6.29, 1.72, 0.68], [2.85, 1.65, 4.59], [4.75, 2.01, 9.11], [1.83, 2.05, 9.41], [8.53, 7.48, 9.11], [8.23, 3.58, 2.09], [1.19, 5.29, 9.87], [10.7, 7.81, 3.58], [8.47, 5.01, 0.14], [2.29, 6.04, 7.22], [3.77, 4.1, 10.69], [7.69, 1.15, 4.71], [3.92, 0.53, 1.01], [4.2, 6.48, 8.96], [5.8, 7.69, 10.54], [0.78, 10.7, 4.77], [8.36, 9.83, 3.52], [1.34, 8.39, 8.29], [3.58, 4.15, 4.36], [2.09, 2.91, 2.41], [10.4, 6.44, 7.53], [1.61, 6.14, 1.6], [8.65, 2.97, 9.54], [3.66, 9.58, 9.14], [2.49, 8.66, 2.55], [8.18, 1.92, 7.12], [8.01, 7.39, 6.46], [10.66, 5.31, 4.85], [4.88, 0.54, 6.71], [3.92, 4.04, 7.99], [5.0, 8.57, 6.9], [4.62, 2.46, 2.69], [6.05, 4.39, 9.58], [8.57, 3.64, 5.3], [6.79, 10.01, 0.51], [2.37, 7.68, 10.55], [6.0, 9.66, 4.93], [9.54, 9.65, 10.24], [0.08, 3.01, 0.86], [8.25, 7.9, 0.92], [0.92, 7.71, 5.81], [6.23, 8.12, 2.36], [10.27, 1.1, 8.68], [10.56, 7.29, 0.12], [4.94, 5.88, 6.52], [8.66, 5.96, 2.8], [0.73, 0.62, 1.84], [1.8, 1.0, 7.03], [6.07, 3.04, 5.88], [5.98, 0.3, 2.82], [0.33, 3.21, 7.38], [5.93, 6.29, 4.19], [4.11, 6.57, 2.1], [3.14, 9.93, 5.41], [8.84, 1.22, 0.72], [10.37, 2.38, 3.43], [1.61, 10.18, 10.38], [6.3, 5.56, 1.62], [8.33, 5.16, 7.86]], "Si": [[2.24, 8.95, 9.54], [3.29, 2.85, 3.55], [6.7, 8.45, 0.83], [7.41, 0.67, 0.12], [8.71, 1.61, 8.58], [8.76, 6.74, 7.68], [6.98, 10.58, 3.99], [0.64, 2.2, 2.21], [4.75, 9.91, 6.04], [4.64, 3.56, 9.46], [0.6, 6.68, 4.52], [7.57, 2.48, 5.72], [5.63, 6.64, 2.69], [9.29, 8.13, 10.39], [2.12, 0.53, 5.5], [0.9, 1.93, 8.08], [2.59, 7.04, 2.52], [1.21, 6.53, 0.06], [7.9, 5.13, 1.67], [5.16, 1.24, 1.78], [3.83, 5.67, 7.64], [1.11, 7.13, 7.32]]}}, "density": {"method": "The volume that VASP's r²SCAN+rVV10 gave after the learned potential's quench.", "known_error": "It was 4% from the measured density (root mean square) in 45 oxide glasses and dense films.", "g_per_cm3": 2.65}, "thermal_conductivity": {"method": "Calculated by the harmonic theory of Allen and Feldman, in r²SCAN+rVV10 without spin, by our plane-wave PAW DFT code. That relaxed the cell's atoms again at its volume, to 0.003 eV/Å, and found its force constants by perturbation theory, at 500 eV and Γ. They were interpolated to 4×4×4 wavevectors, with the long-ranged forces of the Born charges. A mode's diffusivity sums its couplings to the others by the heat flux, and we gave that sum's delta function a Gaussian's standard deviation of 1.4 meV, which is four spacings of the lower half of the modes. The modes have Bose–Einstein statistics, and the structure is frozen at every temperature. Anharmonicity, the long free paths of sound waves, any electrons' heat and a film's interfaces are left out.", "known_error": "It usually reads low, and it failed its check on films. For about 55 bulk oxide glasses at room temperature, it gave a median 0.8 of the measured value, and 0.65 to 1.1 for eight in ten. About a quarter of those were measured as diffusivities, which we multiplied by our own heat capacities. For 19 oxide and nitride films the median was 0.8 too, but that range was 0.5 to 1.6, and it predicted the changes between one laboratory's films no better than assuming none. In–Zn and In–Ga–Zn oxides read 0.45 to 0.75, and no oxide of Hf or Zr could be checked. Other temperatures are nearly unchecked, and the cold values can be much lower still, as Si₃N₄'s was at 100 K.", "at_300_k_w_per_m_k": 1.06, "along_x_y_and_z_at_300_k_w_per_m_k": [1.14, 0.993, 1.04], "by_temperature_w_per_m_k": {"100 K": 0.503, "150 K": 0.723, "200 K": 0.875, "250 K": 0.981, "300 K": 1.06, "400 K": 1.16, "500 K": 1.22, "600 K": 1.26}}, "dielectric_response": {"method": "Perturbation theory in r²SCAN+rVV10 by our DFT code, on a shifted 2×2×2 mesh, with the ions' part from the harmonic modes at Γ. One soft mode can dominate that part in a cell.", "known_error": "These weren't themselves checked against measurements. In 356 oxide cells both constants were a median 2% above those of a method in VASP, whose static constant erred by about 25% against measured oxides. That one was 1.6 to 1.8 times too high for five of nine films with much La or Zr, and only 0.4 to 0.6 of the four highest measured constants, those of Nb₂O₅, SrTa₂O₆, LaLuO₃ and a bismuth borate.", "electronic_dielectric_constant": 2.46, "static_dielectric_constant": 6.39, "mean_born_charges_e": {"Al": 2.68, "Mg": 2.03, "O": -1.68, "Si": 3.12}}, "run_times": ["r²SCAN+rVV10 relaxation, perturbation theory with a field and Allen–Feldman sums in our DFT code (99 atoms): 364 s on 16 vCPUs (AMD EPYC)."]}